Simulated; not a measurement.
{"formula": "LaCrAsO", "space_group": "P4/nmm", "property": "surface energy and work function", "of": {"face": "(1 0 0)", "termination": "LaCrAsO, with LaCrAsO at 2.04 Å beneath it as cut"}, "method": {"name": "r²SCAN on a slab", "program": "dft", "known_error": "In our r²SCAN tests on four faces of Fe and Ni, work functions were 0.25 to 1.0 eV too low, and Fe's mean surface energy matched measurement; other magnets' are untested."}, "notes": ["The slab was started in the crystal's magnetic order, and no other was tried at the face.", "The surface stress is rough: in our test on one face of a metal, it went from 0.8 to 1.9 N/m with the mesh and the thickness.", "The moments are sizes, for each element's outermost atoms, however deep those lie. Each is within a sphere whose radius is about 0.4 of its atom's shortest bond, so a change in that bond at the face changes the value by that alone.", "The cut breaks 10.8 La–As (3.41 Å), 5.4 Cr–As (2.53 Å), 5.4 Cr–Cr (2.88 Å) and 5.4 La–O (2.38 Å) bonds per nm², for the two new faces together.", "The slab is bare and stoichiometric. A learned potential (PET-OMat) chose its cut and starting positions, from which r²SCAN relaxed it. A reconstruction may have been missed, and no other thickness was tried.", "The remaining notes are on the crystal's structure and ground state.", "r²SCAN can give a metal moments that are too large, or that the real one lacks, and can choose the wrong order."], "values": {"surface_energy_J_per_m2": 1.11, "work_function_eV": 3.45, "tensile_surface_stress_averaged_over_directions_N_per_m": -0.5, "outer_atoms_move_out_from_slab_middle_A": {"La": -0.17, "Cr": -0.38, "As": -0.14, "O": 0.01}, "moment_within_spheres_of_topmost_atoms_μB": {"Cr": 3.11}, "their_moment_within_spheres_in_the_crystal_μB": {"Cr": 3.09}}, "structure": {"origin_choice": 2, "cell": {"a": 4.076, "c": 9.102}, "sites": [["La", "2c", 0.25, 0.25, 0.3657], ["Cr", "2a", 0.75, 0.25, 0], ["As", "2c", 0.25, 0.25, 0.8349], ["O", "2b", 0.75, 0.25, 0.5]], "relaxed_in": "r²SCAN", "starting_structure": "a measured one from the Crystallography Open Database", "slab": {"atoms": 48, "thickness_A": 12.2, "surface_cell": {"a": 4.08, "b": 18.2, "gamma": 90.0}}}, "ground_state": {"method": "r²SCAN", "program": "dft", "energy_above_hull_meV_per_atom": 0, "magnetic_order": "antiferromagnetic"}, "run_times": {"this_property": ["The learned potential PET-OMat, first guess at the structure, which DFT may not use (16 atoms): 9 s on 4 vCPUs (AMD EPYC).", "The learned potential PET-OMat, screening and relaxations of candidate slabs, 3 runs (at most 96 atoms): from 51 s (1 face) to 2.9 min (13 faces) on 16 vCPUs, summing to 4.7 min.", "r²SCAN relaxation in a fixed cell, 3 runs (spin-polarised, cell with vacuum): from 68 s (16 atoms, 81 k-points, 6 steps) to 2.9 min (64 atoms, 14 k-points, 6 steps) on 16 vCPUs (AMD EPYC), summing to 6.3 min.", "r²SCAN single point, 6 runs (spin-polarised): from 24 s (16 atoms, 784 k-points) to 2.3 min (16 atoms, 196 k-points, cell with vacuum) on 16 vCPUs (AMD EPYC), summing to 7.4 min.", "Together these used 4.9 vCPU-hours.", "These runs were for 3 cuts of its faces together."]}}